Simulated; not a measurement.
{"formula": "SrMgRu2O8", "space_group": "P-3m1", "property": "band gap and magnetic moments under pressure", "method": {"name": "r²SCAN, from cells of slightly less and more volume with the shape and atoms relaxed, at 0 K", "program": "dft", "known_error": "In our tests of r²SCAN on nine mostly stiff crystals without moments, the gap's dE/d ln V was on average 1.0 eV from the measured one and its dE/dP 7 meV per GPa, though a soft crystal's error per GPa can be many times that, and those tests say nothing of a magnet's slopes."}, "notes": ["The remaining notes are on the crystal's structure and ground state.", "r²SCAN can choose the wrong magnetic order, or give one to a crystal that really has none."], "caution": "Some of these results are doubtful; see the notes after them.", "values": {"gap_slope_with_pressure_meV_per_GPa": -12.8, "gap_slope_with_log_volume_eV": 0.8, "least_direct_gap_slope_with_log_volume_eV": 0.92, "log_moment_slope_with_log_volume": 0.07, "hydrostatic_bulk_modulus_GPa": 62.7}, "structure": {"cell": {"a": 5.657, "c": 6.851}, "sites": [["Sr", "1a", 0, 0, 0], ["Mg", "1b", 0, 0, 0.5], ["Ru", "2d", "1/3", "2/3", 0.2375], ["O", "2d", "1/3", "2/3", 0.9815], ["O", "6i", 0.1587, 0.8413, 0.3034]], "relaxed_in": "r²SCAN", "starting_structure": "a calculated one from the Alexandria database"}, "ground_state": {"method": "r²SCAN", "program": "dft", "energy_above_hull_meV_per_atom": 129, "band_gap_eV": 1.12, "magnetic_order": "antiferromagnetic"}, "notes_on_the_results": {"notes": ["With 2% less and more volume (steps of 0.02 in ln V), and the shape and atoms relaxed, in the same magnetic order, the pressure changes by +1.31 and −1.20 GPa, which is a bulk modulus of 62.7 GPa. Each 1% of volume changes a by 0.25% and c by 0.50%.", "The r²SCAN gap changes by −17 meV when squeezed and by +15 meV when stretched, so dE/d ln V is 0.80 eV and dE/dP is −12.8 meV per GPa.", "The least direct gap changes by −19 meV when squeezed and by +18 meV when stretched, so its dE/d ln V is 0.92 eV and its dE/dP is −14.7 meV per GPa.", "The integral of the spin density's size, which is 0.35 μB per atom, changes by −0.14% when squeezed and by +0.13% when stretched, so d ln m/d ln V is 0.07.", "Its elastic constants give a hydrostatic bulk modulus of 59.2 GPa instead, so the modulus and any slopes are rough.", "A slope of under 1 eV in the volume is within the method's error, so even its sign is unsure.", "The remaining notes are on the crystal's structure and ground state.", "Without a U, the gap in r²SCAN of a compound with moments on an open d shell can be several times too narrow.", "The ground state leaves out spin–orbit coupling, which is strong on Ru, and can change or remove the moments, and with them the order and any gap."]}, "run_times": {"this_property": ["r²SCAN relaxation in a fixed cell, 7 runs (24 atoms, 120 k-points, spin-polarised): from 19 s (3 steps) to 73 s (5 steps) on 16 vCPUs, summing to 4.0 min.", "r²SCAN single point with band energies, 3 runs (24 atoms, 120 k-points, bands at 52 k-points, spin-polarised): 20 to 28 s each on 16 vCPUs (AMD EPYC), summing to 72 s.", "Together these used 83 vCPU-minutes."]}}